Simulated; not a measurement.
{"formula": "Ba3SnO5", "space_group": "I4/mcm", "property": "large polarons", "method": {"name": "r²SCAN, by Fröhlich's model and Feynman's solution of it, from the band masses, the Born charges and the vibrations at Γ", "program": "dft", "known_error": "In our tests on six simple semiconductors and halides, the electrons' coupling lay within 20% of the value that follows from measurements in five (listed by Devreese, arXiv:cond-mat/0004497) and was half of it in CuCl (whose measured phonon we took from memory), and holes, edges of d or f bands and compounds of Pb, Bi or Po weren't tested."}, "notes": ["Spin–orbit coupling is left out. Where an edge is made of the levels of Sn, other than s levels, it can change that carrier's mass severalfold, and the other values change with the mass.", "Masses are in electron masses, at the polar phonons' energy from each band edge, and α is the Fröhlich coupling. The model leaves out short-range forces, which can trap a carrier whatever its α.", "The remaining notes are on the crystal's structure and ground state.", "The gap of an oxide of Zn, Cd, In or tetravalent Sn in r²SCAN is often half the real one."], "caution": "Some of these results are doubtful; see the notes after them.", "structure": {"cell": {"a": 7.317, "c": 12.409}, "sites": [["Ba", "4a", 0, 0, 0.25], ["Ba", "8h", 0.1812, 0.6812, 0], ["Sn", "4b", 0, 0.5, 0.25], ["O", "4c", 0, 0, 0], ["O", "16l", 0.1474, 0.6474, 0.3481]], "relaxed_in": "r²SCAN", "starting_structure": "a calculated one from the Alexandria database"}, "values": {"electron_frohlich_coupling": null, "electron_polaron_binding_meV": null, "electron_polaron_mass_m_e": null, "hole_frohlich_coupling": null, "hole_polaron_binding_meV": null, "hole_polaron_mass_m_e": null, "mean_longitudinal_polar_phonon_meV": null}, "ground_state": {"method": "r²SCAN", "program": "dft", "energy_above_hull_meV_per_atom": 111, "magnetic_order": "none"}, "notes_on_the_results": {"notes": ["A vibration at Γ is imaginary, at 100i cm⁻¹, so the crystal would distort. That vibration's kinetic energy is 51% Ba and 46% O.", "ε∞ is 3.86. What follows is for the undistorted crystal, and leaves out any vibration that stays imaginary with the long wave's own field. By the others, 1/ε∞ − 1/ε₀, as a mean over directions, is 0.223. The longitudinal polar modes that screen most lie between 22 and 87 meV. One mean stands for them only roughly. Of all this, only ε∞ counts as a value.", "Electrons, at Γ: the conductivity mass is 0.47, and α uses ⟨√m⟩² = 0.47. Summed over the polar modes, α is 2.80, and with a mean phonon of 43 meV the length √(ħ/2mω) is 13.8 Å. The polaron is bound by 124 meV, and its mass is 0.83. None of these numbers for the electrons counts as a value, since the crystal would distort.", "Holes, at Γ: the conductivity mass is 1.6, and α uses ⟨√m⟩² = 2.4, over 2 bands. Summed over the polar modes, α is 6.37, and with a mean phonon of 42 meV the length √(ħ/2mω) is 6.1 Å. The polaron is bound by 307 meV, and its mass is 190. With the band's anisotropy, the coupling is taken to add to the polaron's mass as α = 10.09 would in a round band. The bands' mixing, which is left out, would make the polaron heavier. By direction and band, the masses run from about 0.46 to 15 or more, so one mass stands for them only roughly. The polaron's binding and mass are unsure, since so strongly coupled a carrier may well trap itself and hop, which a large polaron's model doesn't describe. None of these numbers for the holes counts as a value, since the crystal would distort."]}, "run_times": {"this_property": ["r²SCAN DFPT Γ-point phonons, permittivity and Born charges with their ground state (18 atoms, 75 k-points, further k-points of its own for the field's response): 3.1 min on 4 vCPUs (Intel Xeon 6975P-C).", "r²SCAN single point with band energies (18 atoms, 32 k-points, bands at 49 k-points): 8 s on 16 vCPUs (AMD EPYC).", "r²SCAN single point with band energies (18 atoms, 32 k-points, bands at 5 k-points): 11 s on 4 vCPUs (AMD EPYC).", "Together these used 15 vCPU-minutes."]}}